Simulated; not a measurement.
{"formula": "LaPd2Al3", "space_group": "Cmcm", "property": "orbital make-up of the electronic states", "method": {"name": "r²SCAN, with Löwdin's projections of the states", "program": "our DFT code", "known_error": "In our tests on 61 crystals, our DFT code and VASP agreed within 0.05 eV on a centre and 1 point on a share nine times in ten, but another choice of orbitals often changes a share by 10 to 60% of itself, and typically moves a centre by 0.1 eV, or by 0.3 for an early metal's d and 0.7 for a metal's p."}, "notes": ["Our DFT code projects the states on free atoms' orbitals, made orthogonal by Löwdin's method, and our own script averages over energy, so counts and shares are approximate.", "A shell's centre is the mean energy of the middle 80% of its filled states, over all its element's atoms, and its marks are the means around their 10% and 90% points. Its count includes its share of the bonds, so a formally empty shell has one too.", "Energies are from the Fermi level, and states are counted down to −12 eV, or −17 for La 5d and Al 3p. A shell may have gaps between its marks, so its centre is a mean and needn't be a level. Weight in a distant band can pull a mark far out, and the centre too.", "Densities of states are of both spins, and are converged to about 5%, except beside narrow peaks and in dips. Those at the Fermi level are averaged over about 0.1 eV, so beside a steep edge they take in its tail.", "The rest of the states lies in shells that aren't named, such as most elements' outer s, or in no orbital, as between the atoms. Most metals' empty p shells aren't projected on, so their neighbours' counts and shares take in part of that weight.", "The d shell of La is wide enough to take in part of the neighbours' states, so its weight in the filled states and at the Fermi level can be too high.", "The f shell of La is empty in the free atom, so its count is mixed in from other states, and its weight in the filled states and at the Fermi level depends much on the projection."], "caution": "The crystal's structure or ground state is in some doubt; see the notes after the results.", "values": {"filled_shells": {"La 5d": {"electrons_per_atom": 2.2, "centre_eV": -2.03, "lower_mark_eV": -5.9, "upper_mark_eV": -0.3}, "La 4f": {"electrons_per_atom": 0.1, "centre_eV": -1.65, "lower_mark_eV": -4.8, "upper_mark_eV": -0.2}, "Pd 4d": {"electrons_per_atom": 9.3, "centre_eV": -4.0, "lower_mark_eV": -5.6, "upper_mark_eV": -2.4}, "Al 3p": {"electrons_per_atom": 2.1, "centre_eV": -3.11, "lower_mark_eV": -6.6, "upper_mark_eV": -0.6}}, "states_at_the_fermi_level_per_eV_per_atom": 0.44, "mean_states_per_eV_per_atom_in_ranges_from_the_fermi_level": {"−1.5 to 0 eV": 0.47, "−0.3 to 0 eV": 0.39, "0 to 0.3 eV": 0.46, "0 to 1.5 eV": 0.47}, "shares_at_the_fermi_level_percent": {"La 5d": 36, "Al 3p": 34, "Pd 4d": 19, "La 4f": 3, "the rest": 9}, "states_at_the_fermi_level_per_eV_per_atom_of_its_element": {"La 5d": 0.95, "La 4f": 0.071, "Pd 4d": 0.25, "Al 3p": 0.3}}, "structure": {"cell": {"a": 10.297, "b": 8.126, "c": 5.448}, "sites": [["La", "4c", 0, 0.1568, 0.25], ["Pd", "8e", 0.2951, 0, 0], ["Al", "4c", 0, 0.5603, 0.25], ["Al", "8g", 0.1903, 0.7786, 0.25]], "relaxed_in": "r²SCAN", "starting_structure": "a calculated one from the Alexandria database"}, "ground_state": {"method": "r²SCAN", "program": "our DFT code", "energy_above_hull_meV_per_atom": 36, "magnetic_order": "none"}, "notes_on_the_results": {"notes": ["Within 1.5 eV of the Fermi level the density of states, per eV and atom and averaged over about 0.1 eV, is highest (0.78) at +1.10 eV. Within 1.5 eV of the Fermi level it is lowest (0.25) at +0.55 eV.", "The remaining notes are on the crystal's structure and ground state.", "The crystal lies 36 meV per atom above another structure of this formula, a measured one (COD 1522022) in space group P6/mmm."]}, "run_times": {"this_property": ["Our DFT code, r²SCAN single point with density of states (12 atoms, 252 k-points, 1,452-point k-mesh for the density of states): 44 s on 16 vCPUs (Intel Xeon)."]}}